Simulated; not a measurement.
{"formula": "SrMoO3", "space_group": "P4/mmm", "property": "lattice thermal conductivity", "of": {"temperature_K": 300}, "method": {"name": "harmonic phonons by finite displacements in r²SCAN+U", "program": "Our DFT code for the forces and phonopy 4.13 for the interpolation, with our own scripts for the force constants and sums", "known_error": "In our tests of r²SCAN, 11 of 136 crystals with a measured structure had an imaginary mode, and in 7 crystals whose lowest mode was at 20i to 73i cm⁻¹, VASP's lay within 9 cm⁻¹ of it."}, "notes": ["The electrons are smeared by 0.15 eV, which weakens any anomaly that comes from the Fermi surface.", "r²SCAN can invent an imaginary mode in a magnetic metal: in our test it gave a stable ferromagnet (hcp Co) a large one, in two programs.", "The k-points can move a metal's low modes far: in our tests a denser mesh raised one by half in one metal, and made a large imaginary one real in another.", "The spectrum is that of this magnetic state, and weak moments that the real metal lacks could hide an instability.", "The remaining notes are on the crystal's structure and ground state.", "r²SCAN+U can choose the wrong magnetic order, or give one to a crystal that really has none.", "With a U, an order of the d orbitals can distort a crystal far more than it really does."], "caution": "Some of these results are doubtful; see the notes after them.", "values": {"conductivity_W_per_m_K": null}, "structure": {"cell": {"a": 4.063, "c": 3.905}, "sites": [["Sr", "1a", 0, 0, 0], ["Mo", "1d", 0.5, 0.5, 0.5], ["O", "1c", 0.5, 0.5, 0], ["O", "2e", 0, 0.5, 0.5]], "relaxed_in": "r²SCAN+U (U = 2.7 eV on Mo)", "starting_structure": "a calculated one from the Materials Project"}, "ground_state": {"method": "r²SCAN+U", "program": "our DFT code", "energy_above_hull_meV_per_atom": 30, "magnetic_order": "antiferromagnetic"}, "notes_on_the_results": {"notes": ["No conductivity was calculated, since the Boltzmann equation needs every phonon to be real.", "There are imaginary modes at 4 of the 6 wavevectors that were calculated. The lowest calculated mode is 1674i cm⁻¹ at A. It has 100% of its kinetic energy on O. O moves furthest. So the crystal, as calculated, would distort at 0 K.", "With a Hubbard U, so large an imaginary mode probably means that the electrons' calculated state is itself unstable, or nearly so, to an order of charges or orbitals that its cell or symmetry leaves out. It then doesn't show that the real crystal distorts. So none of its frequencies counts as a value.", "Its d or f orbitals are ordered, and how its modes split depends on which of their states the search found.", "The remaining notes are on the crystal's structure and ground state.", "The crystal's relaxation began in space group Pm-3m with 5 atoms in the primitive cell, and didn't keep that symmetry.", "The crystal lies 30 meV per atom above another structure of this formula, one from the Materials Project in space group P-1.", "The crystal comes out as a metal with its U, which suits insulators: a U favours moments, and an order of charges or orbitals that would open a gap can be missed."]}, "run_times": {"this_property": ["Our DFT code, r²SCAN+U single point, 21 runs (spin-polarised): from 9 s (10 atoms, 720 k-points) to 5.3 min (20 atoms, 360 k-points) on 16 vCPUs, summing to 37 min.", "phonopy, phonon spectrum and thermal properties from given force constants (5 atoms): 1 s on 4 vCPUs (Intel Xeon).", "phonopy, phonon density of states from given force constants (5 atoms): 1 s on 4 vCPUs (Intel Xeon).", "Together these used 10 vCPU-hours."]}}